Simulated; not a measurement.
{"series": "Cr in place of Si at the dislocations of Si", "what_changes": "the dislocation", "about": "These values are gathered from the members' own records, and the series may have further members that aren't given here. A pair of members is compared in the methods that have both. The methods disagree on it if two put it in opposite orders, each by more than any stated margin, and it's otherwise too close to tell if one is within that margin. Signs are counted likewise. A percentage is null where the mean size is within the margin. Agreement between methods doesn't show that they're right.", "quantities": [{"quantity": "the binding energy at the best place found, with the Fermi level at mid-gap unless a note says otherwise, in eV (positive for attraction)", "methods_and_checks": ["Plane-wave PAW DFT, on periodic arrays of dislocations 1 to 4 nm apart. r²SCAN relaxed the structures, and the other methods are single points. This kind of calculation missed its small check against measurements. In Si, r²SCAN binds neutral O 44% and neutral B 90% more strongly than measured, and neutral Au 53% more weakly, though measurements average over sites. A weaker check of sites, mostly against images of nitride alloys, passed with 9 of 10: in eight cases in GaN, AlN and diamond (four from one experiment) r²SCAN puts the solute on the observed side of the core, as its size alone would, and in GaN it picks the dislocation that gathers more Al, but not the one that gathers more Mg. Binding energies in other hosts, and the charge levels, are unchecked."], "members": [{"member": "30° Shockley partial", "note": "Its charge is −1 at the core and 0 in the perfect crystal.", "r²SCAN": 0.53, "HSE06": 0.62, "dielectric-dependent r²SCAN hybrid": 0.59}, {"member": "90° Shockley partial (double period)", "note": "Its charge is −1 at the core and 0 in the perfect crystal.", "r²SCAN": 0.74, "HSE06": 0.86, "dielectric-dependent r²SCAN hybrid": 0.78}, {"member": "90° Shockley partial (single period)", "note": "Its charge is −1 at the core and 0 in the perfect crystal.", "HSE06": 1.28, "dielectric-dependent r²SCAN hybrid": 1.2}, {"member": "Frank partial of interstitial type", "r²SCAN": 1.45, "HSE06": 1.72, "dielectric-dependent r²SCAN hybrid": 1.58}, {"member": "Frank partial of vacancy type", "r²SCAN": 1.69, "HSE06": 1.98, "dielectric-dependent r²SCAN hybrid": 1.83}, {"member": "perfect 60° dislocation (glide set)", "note": "In r²SCAN the clean cell would itself take up charge at that Fermi level, so the neutral line isn't the true reference there.", "r²SCAN": 1.13, "HSE06": 1.43}, {"member": "Lomer edge dislocation", "note": "Its charge is −1 at the core and 0 in the perfect crystal. Its record lists doubts."}, {"member": "perfect screw dislocation (glide set)", "note": "Its charge is −1 at the core and 0 in the perfect crystal.", "r²SCAN": 1.02, "HSE06": 1.2, "dielectric-dependent r²SCAN hybrid": 1.11}]}]}